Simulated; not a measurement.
{"formula": "Mn3As2", "space_group": "C2/m", "property": "magnetic ground state among collinear orders", "method": {"name": "r²SCAN", "program": "dft", "known_error": "On metals of V to Ni other than oxides and halides in our tests, it told rightly whether a magnet has a net moment or is an antiferromagnet in 82 of 96, made strong magnets' net moments 14% too large on average, and gave moments to 13 of 22 that have no magnetic order. Its competing phases and elements may have used one too. Put on one zero, their energies agreed within 0.13 meV per atom in nine of ten, but about one magnetic run in fifty ended in another state."}, "notes": ["The moments are spins alone, and a site's is that within a sphere whose radius is about 0.4 of its atom's shortest bond.", "A label such as Mn1 counts that element's sites, in the structure's order.", "r²SCAN can give a metal moments that are too large, or that the real one lacks, and can choose the wrong order.", "r²SCAN's large moments on Mn made several metals' volumes over 5% too large in our tests."], "caution": "Some of these results are doubtful; see the notes after them.", "values": {"magnetic_order": "antiferromagnetic", "kind_of_order_is_decided_in_this_method": false, "net_moment_μB_per_formula_unit": 0.0, "site_moments_μB": {"Mn1": [4.09, -4.09], "Mn2": [3.79, -3.79], "Mn3": [3.83, -3.83], "Mn4": [3.93, -3.93]}, "list_of_orders": [{"order": "spins opposed in none of the Mn2–Mn3 pairs at 2.82 Å, all of the Mn2–Mn4 pairs at 2.86 Å, all of the Mn1–Mn3 pairs at 2.88 Å and all of the Mn1–Mn2 pairs at 4.87 Å", "energy_meV_per_magnetic_atom": -90}, {"order": "spins opposed in all of the Mn2–Mn3 pairs at 2.82 Å, all of the Mn2–Mn4 pairs at 2.86 Å, all of the Mn1–Mn3 pairs at 2.88 Å and none of the Mn1–Mn2 pairs at 4.87 Å", "energy_meV_per_magnetic_atom": -88}, {"order": "spins opposed in half of the Mn2–Mn3 pairs at 2.82 Å, half of the Mn2–Mn4 pairs at 2.86 Å, half of the Mn1–Mn3 pairs at 2.88 Å and none of the Mn1–Mn2 pairs at 4.87 Å", "energy_meV_per_magnetic_atom": -85}, {"order": "the ground state's order (spins opposed in all of the Mn2–Mn3 pairs at 2.82 Å, all of the Mn2–Mn4 pairs at 2.86 Å, none of the Mn1–Mn3 pairs at 2.88 Å and all of the Mn1–Mn2 pairs at 4.87 Å)", "energy_meV_per_magnetic_atom": -76}, {"order": "parallel spins", "energy_meV_per_magnetic_atom": 0}]}, "structure": {"cell": {"a": 13.318, "b": 3.73, "c": 9.263, "beta": 132.11}, "sites": [["Mn", "2a", 0, 0, 0], ["Mn", "2d", 0, 0.5, 0.5], ["Mn", "4i", 0.1206, 0, 0.4211], ["Mn", "4i", 0.2003, 0, 0.8282], ["As", "4i", 0.2521, 0, 0.316], ["As", "4i", 0.4419, 0, 0.1606]], "relaxed_in": "r²SCAN", "starting_structure": "a calculated one from the Materials Project"}, "measured": ["The measured magnetic order is ferrimagnetic, with canted, non-collinear moments, at 3 K, by neutron powder diffraction (Karigerasi et al., arXiv:2008.01776, 2020).", "The measured net moment is 0.99 μB per formula unit, in a field of 10 kOe, at a low temperature, by magnetometry, on a powder (Karigerasi et al., arXiv:2008.01776, 2020).", "The measured ordered moment of its Mn atoms is 4.48 ± 0.13 μB, the largest of four Mn sites, at 3 K, by neutron diffraction, on a powder (Karigerasi et al., arXiv:2008.01776, 2020).", "A real order can be non-collinear, or repeat over a longer distance than any of the few arrangements that are calculated.", "A measured moment includes the orbital part, which a calculation without spin–orbit coupling leaves out.", "An ordered moment that is measured by neutrons includes the orbital part, and in an antiferromagnet is lowered by zero-point fluctuations of the spins, while a calculated one is the spin within a sphere."], "ground_state": {"method": "r²SCAN", "program": "dft", "energy_above_hull_meV_per_atom": 31}, "notes_on_the_results": {"notes": ["By their coarse meshes of k-points, the list's energies can be several meV off.", "The crystal lies 31 meV per atom above another structure of this formula, one from our own calculations in space group Ibam.", "The magnetic order is undecided, since the lowest states are too close to rank with confidence. One of them has a net moment of 4.0 μB per formula unit, and the values are for another. Spins are opposed in all of the Mn2–Mn3 pairs at 2.86 Å and in all of the Mn2–Mn4 pairs at 2.99 Å. The spins form alternating (010) layers, 1.9 Å apart.", "This is the lowest state found from 36 collinear starts. The list's distances and energies, per Mn, are from rougher runs with fewer k-points, on the structure relaxed from parallel spins. With the two compared states relaxed and with the full k-points, this state lies 109 meV per Mn below parallel spins. The order that is lowest in the list ends 6.5 meV per Mn above this one. The list leaves out further states, from −79 up.", "By our own fit to the orders' energies, the couplings compete. So a non-collinear order, which this search leaves out, may be lower."]}}